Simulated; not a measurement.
{"formula": "Ba3SrTe4", "space_group": "Cmmm", "property": "relaxed structure and formation energy", "method": {"name": "r²SCAN+rVV10", "program": "dft", "known_error": "On compounds with a large volume per atom in our tests, it missed measured formation enthalpies by 0.06 eV per atom and volumes by 1.7% on average. Its competing phases and elements may have used any of our builds. Put on one zero, their energies agreed within 0.13 meV per atom in nine of ten, but about one magnetic run in fifty ended in another state."}, "notes": ["A learned potential took the relaxation's first steps, and DFT finished it. No distortion of lower symmetry was looked for, except any that an order of spins or orbitals brings, so the crystal may be unstable against one.", "The values with spin–orbit coupling rest on a further run, with no atom moved. All the others leave it out.", "The hull is built from a list of measured and predicted phases of these elements, in the same method. Most of those were relaxed by a learned potential and then loosely by DFT, which in a few left the potential's cell as it was.", "A label such as Ba1 counts that element's sites, in the structure's order.", "The formation energy is relative to bcc Ba, fcc Sr (ferromagnetic in r²SCAN+rVV10, unlike the real metal; the moments lower that metal by about 8 meV per Sr atom) and trigonal Te.", "Our list of phases has no other structure of this formula, so none was compared.", "The gap in r²SCAN+rVV10 is typically 20 to 30% too narrow, by our tests.", "With spin–orbit coupling a gap in r²SCAN+rVV10 is usually too narrow, so it needn't be nearer the real one than the gap without."], "values": {"formation_energy_eV_per_atom": -2.086, "energy_above_hull_meV_per_atom": 9, "cohesive_energy_eV_per_atom": 4.42, "band_gap_eV": 1.92, "gap_is_direct": true, "least_direct_gap_eV": 1.92, "density_g_per_cm3": 5.03, "volume_Å3_per_atom": 41.64, "magnetic_order": "none", "formation_energy_with_spin_orbit_eV_per_atom": -2.079, "band_gap_with_spin_orbit_eV": 1.65, "least_direct_gap_with_spin_orbit_eV": 1.65, "dimensions_of_bonding": 3, "is_polar": false, "nearest_neighbours_Å": {"Sr–Te": 3.41, "Ba–Te": 3.47}, "neighbours": {"Ba1": "6 Te at 3.53 Å [BaTe₆ octahedron]", "Ba2": "6 Te at 3.47 Å [BaTe₆ octahedron]", "Sr": "6 Te at 3.41 Å [SrTe₆ octahedron]", "Te1": "2 Sr at 3.41 Å and 4 Ba (2 at 3.47 and 2 at 3.53 Å)", "Te2": "1 Sr at 3.41 Å and 5 Ba (4 at 3.47 and 1 at 3.53 Å)"}, "lowest_mixture_of_other_formulas": [{"formula": "BaTe", "space_group": "Fm-3m", "share_of_atoms": 0.75, "formation_energy_eV_per_atom": -2.114, "structure_is_from": "the Materials Project"}, {"formula": "SrTe", "space_group": "Fm-3m", "share_of_atoms": 0.25, "formation_energy_eV_per_atom": -2.04, "structure_is_from": "the Materials Project"}], "energy_above_that_mixture_meV_per_atom": 9}, "structure": {"cell": {"a": 9.805, "b": 13.864, "c": 4.901}, "sites": [["Ba", "2a", 0, 0, 0], ["Ba", "4f", 0.25, 0.25, 0.5], ["Sr", "2b", 0.5, 0, 0], ["Te", "4h", 0.2585, 0, 0.5], ["Te", "4i", 0, 0.2543, 0]], "relaxed_in": "r²SCAN+rVV10", "before_relaxation": {"source": "a calculated one from the Alexandria database", "space_group": "Cmmm", "cell": {"a": 9.902, "b": 14.002, "c": 4.95}, "sites": [["Ba", "2a", 0, 0, 0], ["Ba", "4f", 0.25, 0.25, 0.5], ["Sr", "2b", 0.5, 0, 0], ["Te", "4h", 0.2587, 0, 0.5], ["Te", "4i", 0, 0.2546, 0]]}}, "notes_on_the_results": {"notes": ["Through its 6 Te, Ba1 shares edges with 10 Ba and 2 Sr, and corners with 6 Sr. Through its 6 Te, Ba2 shares edges with 8 Ba and 4 Sr, and corners with 6 Ba (Ba–Te–Ba 177 to 178°). Through its 6 Te, Sr shares edges with 10 Ba and 2 Sr, and corners with 6 Ba.", "The relaxed crystal is itself among the listed phases, one from Alexandria.", "No moments survive from a start with parallel spins.", "The band gap is direct, at Γ. The conduction bands are as low at the zone-boundary point k = (0, 1, 0.5), to within 0.01 eV. Here k is in the reciprocal axes of the conventional cell."]}, "run_times": {"relaxation_and_ground_state": ["The learned potential PET-MAD, first guess at the structure, which DFT may not use (8 atoms): 17 s on 4 vCPUs (Intel Xeon).", "r²SCAN+rVV10 single point, 2 runs (8 atoms): 10 s (16 k-points) and 12 s (32 k-points, spin-polarised) on 4 vCPUs (AMD EPYC).", "r²SCAN+rVV10 relaxation (8 atoms, 32 k-points, 4 steps): 19 s on 4 vCPUs (AMD EPYC).", "r²SCAN+rVV10 relaxation (8 atoms, 120 k-points, 3 steps): 11 s on 16 vCPUs (AMD EPYC).", "r²SCAN+rVV10 single point with band energies, 2 runs (8 atoms, 32 k-points): 14 s (bands at 18 k-points) and 25 s (bands at 45 k-points) on 4 vCPUs (AMD EPYC).", "r²SCAN+rVV10+SOC single point with band energies, 2 runs (8 atoms, 16 k-points): 9 s (with a search for the band edges over many further k-points) and 11 s (bands at 10 k-points) on 16 vCPUs (AMD EPYC).", "Together these used 15 vCPU-minutes."]}}